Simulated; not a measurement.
{"formula": "WIr3", "space_group": "Pmmn", "property": "Bader charges", "method": {"name": "r²SCAN, with Bader's analysis of the density", "program": "our DFT code", "known_error": "In our tests on over 100 crystals, our DFT code's and VASP's mean charges of an element differed by 0.01 e in the median, and by about 0.3 e at most, in perchlorates, where our DFT code's match a calculation with all the electrons."}, "notes": ["A Bader charge is not an oxidation state: in a salt it's usually smaller, and in an alloy it also counts how the atoms share the space.", "Our own script averages the atoms' charges, and gives any maximum of the density on a bond between two like atoms of a non-metal or metalloid to those atoms.", "Electrons between the atoms, as in an electride, count as an atom's unless the density has a maximum there.", "The values leave out spin–orbit coupling."], "values": {"mean_charges_e": {"W": 1.33, "Ir": -0.44}, "mean_basin_volumes_Å3": {"W": 12.0, "Ir": 15.3}}, "structure": {"origin_choice": 2, "cell": {"a": 4.365, "b": 5.522, "c": 4.808}, "sites": [["W", "2a", 0.25, 0.25, 0.1688], ["Ir", "2b", 0.25, 0.75, 0.1655], ["Ir", "4e", 0.25, 0.0051, 0.6705]], "relaxed_in": "r²SCAN", "starting_structure": "a calculated one from the Alexandria database"}, "ground_state": {"method": "r²SCAN", "program": "our DFT code", "energy_above_hull_meV_per_atom": 28, "magnetic_order": "none"}, "notes_on_the_results": {"notes": ["The remaining notes are on the crystal's structure and ground state.", "The crystal lies 28 meV per atom above another structure of this formula, a measured one (COD 1538094) in space group P6_3/mmc."]}, "run_times": {"this_property": ["Our DFT code, r²SCAN single point with Bader charges (8 atoms, 756 k-points): 54 s on 4 vCPUs (Intel Xeon)."]}}